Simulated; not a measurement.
{"formula": "YMnCoSi2", "space_group": "I-4m2", "property": "magnetic ground state among collinear orders", "method": {"name": "r²SCAN", "program": "dft", "known_error": "On metals of V to Ni other than oxides and halides in our tests, it told rightly whether a magnet has a net moment or is an antiferromagnet in 82 of 96, made strong magnets' net moments 14% too large on average, and gave moments to 13 of 22 that have no magnetic order. Its competing phases and elements may have used any of our builds. Put on one zero, their energies agreed within 0.13 meV per atom in nine of ten, but about one magnetic run in fifty ended in another state."}, "notes": ["The moments are spins alone, and a site's is that within a sphere whose radius is about 0.4 of its atom's shortest bond.", "The polarisation is averaged over about 0.1 eV.", "Moments that are too large can reverse the polarisation's sign, as they do in iron.", "r²SCAN puts the magnetic metals Cr, Fe and Co too low in energy beside many of their compounds, so one that has been made can seem unstable, most of all where that element is among its competing phases.", "In our tests r²SCAN made most magnetic metals' net moments too large, a few by over half. A weak moment can be several times too large, and even a large one may not be real."], "caution": "Some of these results are doubtful; see the notes after them.", "values": {"magnetic_order": "ferromagnetic", "kind_of_order_is_decided_in_this_method": false, "net_moment_μB_per_formula_unit": 3.47, "magnetisation_T": 0.53, "site_moments_μB": {"Mn": 2.99, "Co": 0.51, "Si": -0.06}, "spin_polarisation_at_fermi_level_percent": 68, "list_of_orders": [{"order": "parallel spins", "energy_meV_per_magnetic_atom": 0}, {"order": "spins opposed in half of the Mn–Mn pairs at 3.89 Å and half at 5.78 Å", "energy_meV_per_magnetic_atom": 3.9}, {"order": "spins opposed in none of the Mn–Mn pairs at 3.89 Å and all at 5.78 Å", "energy_meV_per_magnetic_atom": 7.9}, {"order": "spins opposed in all of the Mn–Mn pairs at 3.89 Å and half at 5.78 Å", "energy_meV_per_magnetic_atom": 41}]}, "structure": {"cell": {"a": 3.889, "c": 10.178}, "sites": [["Y", "2a", 0, 0, 0], ["Mn", "2c", 0, 0.5, 0.25], ["Co", "2d", 0, 0.5, 0.75], ["Si", "4e", 0, 0, 0.3813]], "relaxed_in": "r²SCAN", "starting_structure": "a calculated one from the Open Quantum Materials Database"}, "ground_state": {"method": "r²SCAN", "program": "dft", "energy_above_hull_meV_per_atom": 22}, "notes_on_the_results": {"notes": ["By their coarse meshes of k-points, the list's energies can be several meV off.", "The magnetic order is undecided, since the lowest states are too close to rank with confidence. One of them has opposed spins and no net moment, and the values are for another.", "This is the lowest state found from ten collinear starts. The list's distances and energies, per Mn or Co atom, are from rougher runs with fewer k-points, on the structure relaxed from parallel spins. With the two compared states relaxed and with the full k-points, the best other state lies 3.0 meV per Mn or Co atom higher. The list leaves out the state without moments, which lies at +504."]}}